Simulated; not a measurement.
{"formula": "PbPaVO5", "space_group": "C2/c", "property": "orbital make-up of the electronic states", "method": {"name": "r²SCAN, with Löwdin's projections of the states", "program": "our DFT code", "known_error": "In our tests on 61 crystals, our DFT code and VASP agreed within 0.05 eV on a centre and 1 point on a share nine times in ten, but another choice of orbitals often changes a share by 10 to 60% of itself, and typically moves a centre by 0.1 eV, or by 0.3 for an early metal's d and 0.7 for a metal's p."}, "notes": ["Our DFT code projects the states on free atoms' orbitals, made orthogonal by Löwdin's method, and our own script averages over energy, so counts and shares are approximate.", "A shell's centre is the mean energy of the middle 80% of its filled states, over all its element's atoms, and its marks are the means around their 10% and 90% points. Its count includes its share of the bonds, so a formally empty shell has one too.", "What a shell has below the lowest energy that is counted, as in the 2s bands of N, O and F, is left out, so its count can be short.", "Energies are from the valence-band top, and states are counted down to −12 eV, or −17 for Pb 6s. A shell may have gaps between its marks, so its centre is a mean and needn't be a level. Weight in a distant band can pull a mark far out, and the centre too.", "In reality the 5f states of Pa are much changed by spin–orbit coupling and by correlation, which are left out, so their figures are only a rough guide.", "The shares of the highest filled and the lowest empty state are means over any states that are degenerate with them. Those within 0.3 eV can differ, since a flatter band nearby can outweigh that state.", "The rest of the states lies in shells that aren't named, such as most elements' outer s, or in no orbital, as between the atoms. Most metals' empty p shells aren't projected on, so their neighbours' counts and shares take in part of that weight.", "The d shell of Pa is wide enough to take in part of the neighbours' states, so its weight in the filled states can be too high.", "These states are calculated without spin–orbit coupling, which would split Pb 6p.", "The remaining notes are on the crystal's structure and ground state.", "Few compounds of Pa have been made, so a missing competing phase is likelier than usual.", "With spin–orbit coupling a gap in r²SCAN is usually too narrow, so it needn't be nearer the real one than the gap without.", "r²SCAN can choose the wrong magnetic order, or give one to a crystal that really has none."], "caution": "The crystal's structure or ground state is in some doubt; see the notes after the results.", "structure": {"cell": {"a": 7.187, "b": 9.833, "c": 8.019, "beta": 113.94}, "sites": [["Pb", "4e", 0, 0.3292, 0.25], ["Pa", "4a", 0, 0, 0], ["V", "4e", 0, 0.6833, 0.25], ["O", "4e", 0, 0.0843, 0.25], ["O", "8f", 0.1063, 0.2044, 0.6189], ["O", "8f", 0.1875, 0.4381, 0.9129]], "relaxed_in": "r²SCAN", "starting_structure": "a calculated one from the Alexandria database"}, "values": {"filled_shells": {"Pb 6s": {"electrons_per_atom": 1.9, "centre_eV": -8.13, "lower_mark_eV": -9.6, "upper_mark_eV": -3.5}, "Pb 6p": {"electrons_per_atom": 0.8, "centre_eV": -5.54, "lower_mark_eV": -6.5, "upper_mark_eV": -3.1}, "Pa 6d": {"electrons_per_atom": 1.6, "centre_eV": -5.9, "lower_mark_eV": -7.6, "upper_mark_eV": -4.1}, "Pa 5f": {"electrons_per_atom": 1.5, "centre_eV": -4.48, "lower_mark_eV": -5.7, "upper_mark_eV": -1.9}, "V 3d": {"electrons_per_atom": 3.2, "centre_eV": -2.87, "lower_mark_eV": -6.1, "upper_mark_eV": -0.2}, "O 2p": {"electrons_per_atom": 4.8, "centre_eV": -4.87, "lower_mark_eV": -6.4, "upper_mark_eV": -3.5}}, "shares_within_0.3_eV_of_the_valence_band_top_percent": {"V 3d": 71, "O 2p": 16, "Pa 5f": 7, "Pb 6p": 2, "Pa 6d": 2, "the rest": 1}, "shares_within_0.3_eV_of_the_conduction_band_bottom_percent": {"Pa 5f": 54, "Pb 6p": 35, "O 2p": 4, "V 3d": 2, "Pa 6d": 1, "the rest": 4}, "shares_of_the_highest_filled_state_percent": {"V 3d": 74, "O 2p": 21, "Pa 6d": 3, "the rest": 1}, "shares_of_the_lowest_empty_state_percent": {"Pa 5f": 57, "Pb 6p": 36, "O 2p": 3, "V 3d": 2, "the rest": 2}, "other_spins_edge_below_the_valence_band_top_eV": 3.07, "other_spins_edge_above_the_conduction_band_bottom_eV": 0.08, "top_and_bottom_have_opposite_spins": false}, "ground_state": {"method": "r²SCAN", "program": "our DFT code", "energy_above_hull_meV_per_atom": 144, "magnetic_order": "ferromagnetic", "kind_of_order_is_decided_in_this_method": false}, "notes_on_the_results": {"notes": ["The remaining notes are on the crystal's structure and ground state.", "The magnetic order is undecided, since the lowest states are too close to rank with confidence.", "The gap depends on the order: in r²SCAN and on the same k-points, another state, with opposed spins and no net moment, has a gap that is 0.19 eV wider.", "Without a U, the gap in r²SCAN of a compound with moments on an open d shell can be several times too narrow."]}, "run_times": {"this_property": ["Our DFT code, r²SCAN single point with density of states (16 atoms, 144 k-points, 800-point k-mesh for the density of states, spin-polarised): 2.0 min on 16 vCPUs (Intel Xeon)."]}}